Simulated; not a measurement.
{"formula": "Ba2Rh3Sn5", "space_group": "Ibam", "property": "electric field gradients and quadrupole couplings", "method": {"name": "r²SCAN", "program": "dft", "known_error": "In our tests on 74 crystals, 83 quadrupole couplings of various elements lay typically 10% from the measured ones, and within 25% four times in five, though small ones can be far off."}, "notes": ["The gradients are for atoms at rest. Vzz is the tensor's principal value of largest size. A coupling is the size of eQVzz/h, for the isotope's tabulated quadrupole moment Q (Stone, IAEA, INDC(NDS)-0833, 2021). A site's number counts its element's sites in the structure's order.", "Spin–orbit coupling is left out, which can move the gradients at and beside Sn. In our tests it moved some heavy elements' by next to nothing, and Bi's in Bi₂Se₃ by over half."], "caution": "Some of these results are doubtful; see the notes after them.", "structure": {"cell": {"a": 11.164, "b": 13.454, "c": 6.505}, "sites": [["Ba", "8j", 0.2337, 0.3606, 0], ["Rh", "4a", 0, 0, 0.25], ["Rh", "8j", 0.106, 0.634, 0], ["Sn", "4b", 0.5, 0, 0.25], ["Sn", "8g", 0, 0.2317, 0.25], ["Sn", "8j", 0.1569, 0.0928, 0]], "relaxed_in": "r²SCAN", "starting_structure": "a calculated one from the Alexandria database"}, "values": {"sites": {"Ba": {"Vzz_1e21_V_per_m2": 1.78, "asymmetry": 0.87, "Vzz_axis": "at 22° to its shortest bond (to Sn)", "isotope": "137Ba", "quadrupole_coupling_size_MHz": 10.1, "highest_NQR_line_MHz": 5.67}, "Rh1": {"Vzz_1e21_V_per_m2": -3.28, "asymmetry": 0.02}, "Rh2": {"Vzz_1e21_V_per_m2": -4.04, "asymmetry": 0.48}, "Sn1": {"Vzz_1e21_V_per_m2": -7.53, "asymmetry": 0.63}, "Sn2": {"Vzz_1e21_V_per_m2": -12.9, "asymmetry": 0.48}, "Sn3": {"Vzz_1e21_V_per_m2": -16.5, "asymmetry": 0.38}}}, "ground_state": {"method": "r²SCAN", "program": "dft", "energy_above_hull_meV_per_atom": 36, "magnetic_order": "none"}, "notes_on_the_results": {"notes": ["At Rh1, Rh2, Sn1, Sn2 and Sn3, a coarser mesh of k-points may change the gradient by up to a quarter, or by 0.04 × 10²¹ V/m² where it is small.", "Where the asymmetry is near 1, Vzz's sign and axis say little."]}, "run_times": {"this_property": ["r²SCAN single point with electric field gradients, 2 runs (20 atoms): 24 s (192 k-points) and 38 s (432 k-points) on 16 vCPUs (Intel Xeon)."]}}